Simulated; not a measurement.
{"material": "Y₃Au₂ on BAs(001)", "family": "metallic compounds on III–V and II–VI semiconductors", "design": {"semiconductor": "BAs", "face": "(001)", "contact": "Y3Au2"}, "name": "Y₃Au₂ on BAs(001)", "semiconductor": "BAs", "semiconductor_face": "(001)", "contact": "Y3Au2", "contact_structure": "relaxed from COD 2018283", "contact_space_group": "P4/mbm", "spin": "none, so any magnetic order is left out", "terminating_element": null, "segregated_element": null, "method": "Periodic cells of alternating semiconductor and contact, each with two interfaces and its own orientation of the contact, which takes the strain. The learned potential PET-MAD chose each cell's endings and arrangement. Our DFT code then relaxed all but the semiconductor's middle in r²SCAN (PAW, 480 eV). A barrier joins r²SCAN's Fermi level to the bulk's HSE06 band edges through the electrostatic potential in that middle, with spin–orbit coupling in the valence edge. It and the interface energy are means of the cell's two interfaces. The interface energy is against the bulk semiconductor and the strained contact, whose strain energy is the learned potential's, at the chemical potentials given, which are in the middle of any range that is left free, and against the pure element for any added atoms. That with no reservoir has each cell at the potentials that favour it least, of those that the two crystals allow. A relaxation has settled once its forces are under 0.12 eV/Å and the next step promises under 0.03 eV, or once they are under 0.35 eV/Å and two steps have gained under 0.03 eV.", "check_against_measurements": {"summary": "This method failed its comparison with measurements on such contacts. Against 47 published barriers of cleanly laid contacts on III–V crystals, nearly all pure metals and two on an antimony-covered face, it was 0.30 eV off (root mean square), and 0.19 eV too low on average. The difference between two contacts on one crystal was 0.22 eV off, which is worse than the 0.17 eV of predicting none, though the difference between two semiconductors under one metal did beat that. These compounds, the ordered alloys and interface energies are unchecked. So these values are this method's, and aren't known to be a real contact's.", "properties": {}}, "notes": ["arsenic's chemical potential is against its layers as r²SCAN relaxed them, which lie much further apart than in grey arsenic", "every interface is clean and at 0 K; the search lets the outer 3 to 4 Å of each crystal mix, which for a reactive metal can take up most or all of the contact, as that may be only 11 Å thick", "the search is short and can miss the lowest arrangement, and the barriers have no image lowering or band bending", "the k-mesh is shifted to leave out the zone's centre, so states at a band's very edge aren't sampled; a negative barrier means that the Fermi level lies in the band, and its size is rough", "VASP supplied the band edges' small steps from the k-mesh to the true extrema, and the spin–orbit shift"], "caution": "Some of these results are doubtful; see the notes after them.", "electron_barrier_eV": 1.07, "hole_barrier_eV": 0.69, "hse06_band_gap_eV": 1.76, "interface_energy_J_per_m2": -1.22, "interface_energy_with_no_reservoir_J_per_m2": -0.92, "values_are": "means over the cells", "cells_without_a_result": 0, "barrier_standard_error_eV": 0.14, "barrier_standard_error_is": "from the 0.14 eV by which such a contact's cells usually scatter", "chemical_potentials_against_the_elements_eV": {"B": -0.1, "As": -0.1, "Y": -0.65, "Au": -0.98}, "cells": [{"contact_face": "(001)", "contact_strains_percent": [-6.9, -6.9], "area_angstrom2": 57.3, "formula": "As53Au12B45Y20", "electron_barrier_eV": 1.07, "hole_barrier_eV": 0.69, "interface_energy_J_per_m2": -1.22, "rough_electron_barriers_at_the_semiconductors_upper_and_lower_faces_from_the_field_in_its_middle_eV": [1.16, 0.98], "k_mesh": [4, 4, 1], "largest_force_eV_per_angstrom": 0.153, "relaxation_settled": true, "thickest_mixed_layer_angstrom": 2.3, "contact_atoms": 32, "contact_atoms_over_3.6_angstrom_from_the_semiconductors": 13, "structure_from_the_learned_potential": {"lattice_angstrom": [[3.384, 6.769, 0.0], [-6.769, 3.384, 0.0], [2.912, 1.872, 38.562]], "species": ["Au", "Au", "Au", "Au", "As", "As", "Y", "Y", "Y", "Y", "As", "As", "As", "As", "As", "B", "B", "B", "B", "B", "As", "As", "As", "As", "As", "B", "B", "B", "B", "B", "As", "As", "As", "As", "As", "B", "B", "B", "B", "B", "As", "As", "As", "As", "As", "B", "B", "B", "B", "B", "As", "As", "As", "As", "As", "B", "B", "B", "B", "B", "As", "As", "As", "As", "As", "B", "B", "B", "B", "B", "As", "As", "As", "As", "As", "B", "B", "B", "B", "B", "As", "As", "As", "As", "As", "B", "B", "B", "B", "B", "As", "As", "As", "As", "As", "B", "B", "B", "B", "B", "As", "As", "As", "As", "As", "Y", "Y", "Y", "As", "Y", "Y", "Au", "Au", "Au", "Au", "Y", "Y", "Y", "Y", "Y", "Au", "Au", "Au", "Au", "Y", "Y", "Y", "Y", "Y", "Y"], "cartesian_positions_angstrom": [[-3.925, 4.567, -18.114], [2.025, 5.37, -16.225], [-2.727, 5.863, -15.02], [0.543, 0.152, -15.097], [-0.943, 3.365, -15.015], [-0.628, 7.665, -15.167], [-3.498, 3.417, -13.782], [0.096, 5.541, -13.453], [-3.122, 8.038, -13.208], [-0.004, 1.781, -12.783], [-5.077, 3.134, -11.412], [1.662, 6.882, -11.425], [1.702, 3.462, -11.45], [-1.716, 3.76, -11.327], [-1.661, 6.432, -11.296], [-3.391, 10.134, -10.218], [0.031, 3.447, -10.173], [-3.417, 3.402, -10.158], [-3.405, 6.749, -10.167], [0.027, 6.738, -10.134], [0.004, 1.7, -9.01], [-3.379, 8.457, -8.981], [-3.366, 1.696, -8.985], [-3.451, 5.073, -8.946], [0.042, 5.086, -8.912], [-1.68, 1.689, -7.796], [-1.686, 8.473, -7.792], [-1.705, 5.078, -7.786], [-5.11, 5.088, -7.759], [1.721, 5.065, -7.747], [-1.693, 3.382, -6.589], [-1.695, 6.776, -6.59], [1.707, 6.773, -6.581], [-5.085, 3.387, -6.58], [1.692, 3.383, -6.558], [0.002, 6.772, -5.393], [-3.386, 3.384, -5.39], [-3.38, 6.766, -5.377], [-6.768, 3.384, -5.376], [-0.006, 3.389, -5.378], [-3.384, 1.693, -4.193], [-3.381, 5.075, -4.188], [-3.384, 8.462, -4.185], [0.0, 1.693, -4.186], [-0.001, 5.082, -4.189], [1.692, 5.077, -2.992], [-1.692, 1.692, -2.992], [-1.692, 5.077, -2.992], [-1.692, 8.461, -2.992], [-5.077, 5.077, -2.992], [1.692, 6.769, -1.795], [-1.692, 3.384, -1.795], [-1.692, 6.769, -1.795], [-5.077, 3.384, -1.795], [1.692, 3.384, -1.795], [-3.384, 6.769, -0.598], [-6.769, 3.384, -0.598], [0.0, 3.384, -0.598], [0.0, 6.769, -0.598], [-3.384, 3.384, -0.598], [-3.384, 8.461, 0.598], [0.0, 1.692, 0.598], [0.0, 5.077, 0.598], [-3.384, 1.692, 0.598], [-3.384, 5.077, 0.598], [-1.692, 5.077, 1.795], [-1.692, 8.461, 1.795], [-5.077, 5.077, 1.795], [1.692, 5.077, 1.795], [-1.692, 1.692, 1.795], [-1.692, 6.769, 2.992], [-5.077, 3.384, 2.992], [-5.077, 6.769, 2.992], [1.692, 6.769, 2.992], [-1.692, 3.384, 2.992], [-0.002, 3.374, 4.185], [0.0, 6.776, 4.185], [-3.385, 3.387, 4.191], [-3.385, 6.766, 4.186], [-3.386, 10.148, 4.191], [-0.0, 5.075, 5.357], [-3.38, 1.701, 5.394], [-3.394, 5.081, 5.388], [-3.376, 8.454, 5.386], [-0.006, 1.681, 5.396], [1.681, 5.056, 6.549], [-1.682, 5.092, 6.55], [-5.091, 5.066, 6.6], [-1.681, 8.466, 6.597], [-1.694, 1.69, 6.613], [1.693, 6.708, 7.76], [1.662, 3.39, 7.758], [-1.666, 6.76, 7.757], [-1.699, 3.441, 7.762], [-5.078, 3.38, 7.819], [-3.386, 6.766, 8.874], [3.351, 6.725, 8.996], [-3.357, 3.422, 8.999], [-0.032, 3.439, 8.998], [0.026, 6.706, 8.999], [-3.126, 1.656, 10.128], [-0.253, 1.719, 10.128], [-3.273, 8.358, 10.145], [-3.51, 5.174, 10.147], [-0.009, 5.071, 10.403], [-1.587, 7.276, 12.135], [-5.194, 6.228, 12.158], [2.263, 6.64, 12.191], [-5.083, 3.378, 12.288], [-2.271, 3.492, 12.194], [-0.01, 5.088, 14.653], [-3.883, 8.051, 14.518], [0.393, 7.949, 14.498], [-2.907, 5.428, 14.494], [-0.383, 2.173, 14.448], [-5.068, 3.216, 14.919], [-1.722, 7.264, 16.961], [2.258, 6.892, 16.724], [-5.076, 6.097, 16.617], [-2.234, 3.45, 16.829], [-3.725, 8.07, 19.512], [-0.361, 2.249, 19.073], [0.361, 8.243, 18.843], [-3.172, 5.472, 18.788], [-5.241, 3.444, 19.16], [0.384, 4.938, 18.699], [-2.372, 7.91, 22.336], [1.957, 7.062, 21.228], [-5.589, 6.58, 21.63], [-2.355, 3.867, 21.076]]}, "structure_relaxed_in_r2scan": {"lattice_angstrom": [[3.384, 6.769, 0.0], [-6.769, 3.384, 0.0], [3.521, 1.567, 38.415]], "species": ["Au", "Au", "Au", "Au", "As", "As", "Y", "Y", "Y", "Y", "As", "As", "As", "As", "As", "B", "B", "B", "B", "B", "As", "As", "As", "As", "As", "B", "B", "B", "B", "B", "As", "As", "As", "As", "As", "B", "B", "B", "B", "B", "As", "As", "As", "As", "As", "B", "B", "B", "B", "B", "As", "As", "As", "As", "As", "B", "B", "B", "B", "B", "As", "As", "As", "As", "As", "B", "B", "B", "B", "B", "As", "As", "As", "As", "As", "B", "B", "B", "B", "B", "As", "As", "As", "As", "As", "B", "B", "B", "B", "B", "As", "As", "As", "As", "As", "B", "B", "B", "B", "B", "As", "As", "As", "As", "As", "Y", "Y", "Y", "As", "Y", "Y", "Au", "Au", "Au", "Au", "Y", "Y", "Y", "Y", "Y", "Au", "Au", "Au", "Au", "Y", "Y", "Y", "Y", "Y", "Y"], "cartesian_positions_angstrom": [[-3.768, 3.811, -16.674], [1.685, 5.239, -15.988], [-3.426, 6.204, -15.229], [0.413, 0.382, -15.257], [-0.776, 3.207, -15.086], [-0.788, 7.555, -14.978], [-3.405, 3.364, -13.856], [-0.033, 5.411, -13.327], [-3.114, 8.196, -13.227], [0.026, 1.738, -12.807], [-5.031, 3.197, -11.401], [1.688, 6.826, -11.426], [1.734, 3.427, -11.45], [-1.694, 3.642, -11.374], [-1.674, 6.641, -11.305], [-3.373, 10.129, -10.216], [0.036, 3.43, -10.208], [-3.374, 3.401, -10.177], [-3.388, 6.758, -10.168], [0.032, 6.757, -10.162], [0.018, 1.699, -9.006], [-3.376, 8.454, -8.974], [-3.351, 1.7, -8.983], [-3.413, 5.073, -8.961], [0.034, 5.085, -8.952], [-1.668, 1.69, -7.789], [-1.675, 8.467, -7.791], [-1.688, 5.078, -7.788], [-5.085, 5.081, -7.768], [1.714, 5.073, -7.76], [-1.683, 3.384, -6.587], [-1.684, 6.772, -6.588], [1.708, 6.772, -6.578], [-5.075, 3.384, -6.58], [1.697, 3.384, -6.569], [0.008, 6.771, -5.389], [-3.378, 3.385, -5.39], [-3.376, 6.768, -5.383], [-6.762, 3.383, -5.378], [0.003, 3.388, -5.381], [-3.383, 1.693, -4.19], [-3.38, 5.076, -4.189], [-3.383, 8.46, -4.186], [0.002, 1.693, -4.186], [0.001, 5.079, -4.188], [1.692, 5.077, -2.992], [-1.692, 1.692, -2.992], [-1.692, 5.077, -2.992], [-1.692, 8.461, -2.992], [-5.077, 5.077, -2.992], [1.692, 6.769, -1.795], [-1.692, 3.384, -1.795], [-1.692, 6.769, -1.795], [-5.077, 3.384, -1.795], [1.692, 3.384, -1.795], [-3.384, 6.769, -0.598], [-6.769, 3.384, -0.598], [0.0, 3.384, -0.598], [0.0, 6.769, -0.598], [-3.384, 3.384, -0.598], [-3.384, 8.461, 0.598], [0.0, 1.692, 0.598], [0.0, 5.077, 0.598], [-3.384, 1.692, 0.598], [-3.384, 5.077, 0.598], [-1.692, 5.077, 1.795], [-1.692, 8.461, 1.795], [-5.077, 5.077, 1.795], [1.692, 5.077, 1.795], [-1.692, 1.692, 1.795], [-1.692, 6.769, 2.992], [-5.077, 3.384, 2.992], [-5.077, 6.769, 2.992], [1.692, 6.769, 2.992], [-1.692, 3.384, 2.992], [-0.0, 3.38, 4.189], [-0.001, 6.775, 4.187], [-3.385, 3.388, 4.19], [-3.385, 6.769, 4.187], [-3.386, 10.152, 4.19], [-0.003, 5.08, 5.371], [-3.38, 1.7, 5.393], [-3.393, 5.081, 5.387], [-3.378, 8.46, 5.384], [-0.01, 1.686, 5.397], [1.69, 5.085, 6.558], [-1.694, 5.078, 6.568], [-5.092, 5.076, 6.595], [-1.682, 8.458, 6.592], [-1.699, 1.695, 6.615], [1.691, 6.743, 7.794], [1.661, 3.413, 7.749], [-1.675, 6.751, 7.771], [-1.703, 3.418, 7.799], [-5.076, 3.375, 7.81], [-3.398, 6.773, 8.896], [3.375, 6.762, 9.017], [-3.38, 3.392, 9.032], [-0.02, 3.445, 9.014], [0.01, 6.713, 9.024], [-3.316, 1.626, 10.172], [0.06, 1.756, 10.151], [-3.333, 8.385, 10.132], [-3.565, 5.168, 10.141], [-0.02, 5.079, 10.411], [-1.713, 7.305, 12.159], [-5.124, 6.123, 12.324], [2.248, 6.72, 12.04], [-5.089, 3.304, 12.437], [-2.286, 3.468, 12.077], [-0.045, 5.124, 14.379], [-3.919, 8.194, 14.498], [0.267, 8.03, 14.507], [-2.924, 5.472, 14.547], [-0.451, 2.251, 14.501], [-5.122, 3.492, 15.085], [-1.751, 7.253, 16.758], [2.007, 6.888, 16.702], [-5.144, 6.469, 16.73], [-2.162, 3.5, 16.804], [-3.875, 8.315, 18.891], [-0.424, 2.222, 19.036], [0.178, 8.109, 18.901], [-3.006, 5.549, 19.009], [-5.162, 3.575, 19.01], [0.018, 5.144, 18.958], [-2.006, 7.58, 21.182], [2.294, 6.872, 21.372], [-5.31, 6.219, 21.526], [-2.316, 3.349, 21.158]]}}], "notes_on_the_results": {"notes": ["in cell 1 the two interfaces together are rich in the semiconductor's anions, as the search could choose among a face's endings and add atoms; a real contact with fewer to draw on could have another barrier", "in its cell the two crystals have mixed, so the interface isn't abrupt: the barrier there is that of the mixed layer found, and not of the contact's own crystal and face, and the interface energy includes the heat of that reaction, as far as this thin cell and short search let it go", "the search could add or remove atoms at the chemical potentials given, as if from a reservoir, and the interface energy includes what that gained; had the two crystals been their only source, with pure elements left over, the same cells would give −0.92 J/m², or less if those elements reacted in turn"]}, "run_times": ["structure search with the learned potential PET-MAD, 2 runs (129 to 130 atoms): 381 to 547 s each on 16 vCPUs (AMD EPYC, Intel Xeon).", "r²SCAN relaxation in our DFT code (130 atoms): 257 s on 16 vCPUs (AMD EPYC).", "r²SCAN single point in our DFT code (130 atoms): 782 s on 16 vCPUs (AMD EPYC)."]}